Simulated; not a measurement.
{"formula": "Lu2Ni3B6", "space_group": "Cmmm", "property": "electric field gradients and quadrupole couplings", "method": {"name": "r²SCAN", "program": "our DFT code", "known_error": "In our tests on 74 crystals, none a known magnet or with a U, 83 quadrupole couplings lay typically 10% from the measured ones, but small ones can be far off, and in four salts with nearly degenerate d orbitals Fe's Mössbauer splittings were mostly 1.6 to 3 times too large."}, "notes": ["The gradients are for atoms at rest. Vzz is the tensor's principal value of largest size. A coupling is the size of eQVzz/h, for the isotope's tabulated quadrupole moment Q (Stone, IAEA, INDC(NDS)-0833, 2021). A site's number counts its element's sites in the structure's order.", "Spin–orbit coupling is left out, which can move the gradients at and beside Lu. In our tests it moved some heavy elements' by next to nothing, and Bi's in Bi₂Se₃ by over half.", "The gradients are those of the magnetic state, whose order, uneven filling of the orbitals or slight distortion can give a site a gradient or an asymmetry that the structure's symmetry forbids. Where it makes a site's atoms differ, the largest is given. An NQR line leaves out the hyperfine field of that order, which would split it."], "caution": "Some of these results are doubtful; see the notes after them.", "values": {"sites": {"Lu": {"Vzz_1e21_V_per_m2": -7.18, "asymmetry": 1.0, "isotope": "175Lu", "quadrupole_coupling_size_MHz": 606, "highest_NQR_line_MHz": 116}, "Ni1": {"Vzz_1e21_V_per_m2": 0.42, "asymmetry": 0.21, "isotope": "61Ni", "quadrupole_coupling_size_MHz": 1.66, "highest_NQR_line_MHz": 0.838}, "Ni2": {"Vzz_1e21_V_per_m2": -2.12, "asymmetry": 0.9, "isotope": "61Ni", "quadrupole_coupling_size_MHz": 8.29, "highest_NQR_line_MHz": 4.67}, "B1": {"Vzz_1e21_V_per_m2": 0.74, "asymmetry": 0.91, "Vzz_axis": "along c", "isotope": "11B", "quadrupole_coupling_size_MHz": 0.729, "highest_NQR_line_MHz": 0.411}, "B2": {"Vzz_1e21_V_per_m2": -0.82, "asymmetry": 0.26, "Vzz_axis": "at 28° to its shortest bond (to B)", "isotope": "11B", "quadrupole_coupling_size_MHz": 0.802, "highest_NQR_line_MHz": 0.406}}}, "structure": {"cell": {"a": 7.598, "b": 8.557, "c": 3.401}, "sites": [["Lu", "4i", 0, 0.2239, 0], ["Ni", "2c", 0.5, 0, 0.5], ["Ni", "4g", 0.2737, 0, 0], ["B", "4h", 0.1125, 0, 0.5], ["B", "8q", 0.2331, 0.3497, 0.5]], "relaxed_in": "r²SCAN", "starting_structure": "a measured one from the Crystallography Open Database"}, "ground_state": {"method": "r²SCAN", "program": "our DFT code", "energy_above_hull_meV_per_atom": 0, "magnetic_order": "ferromagnetic", "kind_of_order_is_decided_in_this_method": false}, "notes_on_the_results": {"notes": ["By Löwdin's projections, B1's p orbital along the axis of Vzz holds 0.90 electrons, and the two across it 0.89 each on average; B2's p orbital along the axis of Vzz holds 0.89 electrons, and the two across it 0.91 each on average. These counts move charge from anions to cations, so they compare only between sites with like neighbours, and to about 0.03 electron. In our tests an imbalance of under 0.2 electron followed the gradient poorly.", "The gradient at Ni1 and Ni2 is less sure than the known error says. In our repeats of gradients over 0.3 × 10²¹ V/m² that passed our other checks, our DFT code's and VASP's sizes differed by over a quarter at 17 of 48 sites of Ni and 12 of 44 of Ir, against 4% of all others.", "At Lu, Ni1 and Ni2, a coarser mesh of k-points may change the gradient by up to a quarter, or by 0.04 × 10²¹ V/m² where it is small.", "Where the asymmetry is near 1, Vzz's sign and axis say little.", "The remaining notes are on the crystal's structure and ground state.", "The magnetic order is undecided, since the lowest states are too close to rank with confidence. DFT often gives a metal weak moments that the real one lacks, so this one's may not be real."]}, "run_times": {"this_property": ["Our DFT code, r²SCAN single point with electric field gradients, 2 runs (11 atoms, spin-polarised): 50 s (784 k-points) and 1.9 min (1,782 k-points) on 16 vCPUs (AMD EPYC).", "Our DFT code, r²SCAN single point (11 atoms, 960 k-points, spin-polarised): 64 s on 16 vCPUs (AMD EPYC).", "Together these used 60 vCPU-minutes."]}}